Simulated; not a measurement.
{"formula": "La2Ru3IrGe4", "space_group": "P-4m2", "property": "relaxed structure and formation energy", "method": {"name": "r²SCAN", "program": "dft", "known_error": "On alloys and other crystals with few anions or none in our tests, it missed measured formation enthalpies by 0.05 eV per atom and volumes by 1.5% on average. Its competing phases and elements may have used any of our builds. Put on one zero, their energies agreed within 0.13 meV per atom in nine of ten, but about one magnetic run in fifty ended in another state."}, "notes": ["A learned potential took the relaxation's first steps, and DFT finished it. No distortion of lower symmetry was looked for, except any that an order of spins or orbitals brings, so the crystal may be unstable against one.", "The values with spin–orbit coupling rest on a further run, with no atom moved. All the others leave it out.", "The hull is built from a list of measured and predicted phases of these elements, in the same method. Most of those were relaxed by a learned potential and then loosely by DFT, which in a few left the potential's cell as it was.", "In our tests the cohesive energies of 22 transition metals missed by 0.4 eV per atom on average, and a compound carries its elements' errors in proportion.", "The states at the Fermi level are averaged over about 0.1 eV.", "A label such as Ru1 counts that element's sites, in the structure's order.", "The formation energy is relative to double hcp La, hcp Ru, fcc Ir and diamond Ge.", "Our list of phases has no other structure of this formula, so none was compared."], "structure": {"cell": {"a": 4.281, "c": 10.26}, "sites": [["La", "2g", 0, 0.5, 0.2465], ["Ru", "1a", 0, 0, 0], ["Ru", "1b", 0.5, 0.5, 0], ["Ru", "1c", 0.5, 0.5, 0.5], ["Ir", "1d", 0, 0, 0.5], ["Ge", "2g", 0, 0.5, 0.6179], ["Ge", "2g", 0, 0.5, 0.8873]], "relaxed_in": "r²SCAN", "before_relaxation": {"source": "a guess, made by putting other elements into another crystal's structure, and relaxing or resizing it with learned potentials", "space_group": "P-4m2", "cell": {"a": 4.294, "c": 10.248}, "sites": [["La", "2g", 0, 0.5, 0.2469], ["Ru", "1a", 0, 0, 0], ["Ru", "1b", 0.5, 0.5, 0], ["Ru", "1c", 0.5, 0.5, 0.5], ["Ir", "1d", 0, 0, 0.5], ["Ge", "2g", 0, 0.5, 0.6162], ["Ge", "2g", 0, 0.5, 0.8893]]}}, "values": {"formation_energy_eV_per_atom": -0.783, "energy_above_hull_meV_per_atom": 0, "cohesive_energy_eV_per_atom": 5.72, "band_gap_eV": 0.0, "states_at_fermi_level_per_eV_per_atom": 0.4, "unenhanced_sommerfeld_coefficient_mJ_per_K2_per_mol_of_atoms": 0.95, "density_g_per_cm3": 9.4, "volume_Å3_per_atom": 18.8, "magnetic_order": "none", "formation_energy_with_spin_orbit_eV_per_atom": -0.779, "band_gap_with_spin_orbit_eV": 0.0, "states_at_fermi_level_with_spin_orbit_per_eV_per_atom": 0.41, "dimensions_of_bonding": 3, "is_polar": false, "nearest_neighbours_Å": {"Ru–Ge": 2.43, "Ir–Ge": 2.46, "La–Ru": 3.31}, "neighbours": {"La": "6 Ru (4 at 3.31 and 2 at 3.37 Å), 8 Ge (4 at 3.32 and 4 at 3.33 Å) and 2 Ir at 3.37 Å [1 more Ge at 3.69 Å]", "Ru1 and Ru2": "4 Ge at 2.43 Å, 4 Ru at 3.03 Å and 4 La at 3.31 Å", "Ru3": "4 Ge at 2.46 Å, 4 Ir at 3.03 Å and 4 La at 3.37 Å", "Ir": "4 Ge at 2.46 Å, 4 Ru at 3.03 Å and 4 La at 3.37 Å", "Ge1": "2 Ru at 2.46 Å, 2 Ir at 2.46 Å, 1 Ge at 2.76 Å and 4 La at 3.33 Å [1 more La at 3.81 Å]", "Ge2": "4 Ru at 2.43 Å, 1 Ge at 2.76 Å and 4 La at 3.32 Å [1 more La at 3.69 Å]"}, "lowest_mixture_of_other_formulas": [{"formula": "LaRu2Ge2", "space_group": "I4/mmm", "share_of_atoms": 0.5, "formation_energy_eV_per_atom": -0.738, "structure_is_from": "the Materials Project"}, {"formula": "LaRuIrGe2", "space_group": "I-4m2", "share_of_atoms": 0.5, "formation_energy_eV_per_atom": -0.828, "structure_is_from": "the Materials Project"}], "energy_above_that_mixture_meV_per_atom": 0}, "notes_on_the_results": {"notes": ["The relaxed crystal is itself among the listed phases, one built by analogy with a form of La₂Rh₃IrGe₄.", "No lower state came from starting with parallel or opposed spins."]}, "run_times": {"relaxation_and_ground_state": ["The learned potential PET-MAD, first guess at the structure, which DFT may not use (10 atoms): 11 s on 4 vCPUs (AMD EPYC).", "r²SCAN single point, 9 runs (10 atoms): from 13 s (192 k-points, light settings) to 28 s (486 k-points) on 4 vCPUs (AMD EPYC), summing to 3.4 min.", "r²SCAN single point, 2 runs (20 atoms, 96 k-points, spin-polarised, light settings): 21 to 25 s each on 16 vCPUs (AMD EPYC).", "r²SCAN relaxation (10 atoms, 196 k-points, 6 steps): 28 s on 4 vCPUs (AMD EPYC).", "r²SCAN single point with band energies (10 atoms, 256 k-points, bands at 126 k-points): 16 s on 16 vCPUs (AMD EPYC).", "r²SCAN single point with density of states (10 atoms, 147 k-points, 1,176-point k-mesh for the density of states): 27 s on 4 vCPUs (AMD EPYC).", "r²SCAN+SOC single point with density of states (10 atoms, 147 k-points, 1,176-point k-mesh for the density of states): 44 s on 16 vCPUs (AMD EPYC).", "Together these used 46 vCPU-minutes."]}}